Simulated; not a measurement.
{"formula": "In3AlP4", "space_group": "P-43m", "property": "spin–orbit splittings at the band edges", "method": {"name": "r²SCAN with spin–orbit coupling", "program": "dft", "known_error": "In our tests on 11 semiconductors with no atom heavier than tellurium, r²SCAN's split-off energies were typically 5% under the measured ones (in Carrier and Wei, arXiv:cond-mat/0403409), while its gaps are usually too narrow, and its spin splittings have had only one test against measurement (Sakano et al., arXiv:1205.3005)."}, "notes": ["The bands, and so the gap, were made self-consistent with spin–orbit coupling, with no atom moved.", "The remaining notes are on the crystal's structure and ground state.", "The gap in r²SCAN is typically 20 to 30% too narrow, by our tests."], "values": {"r²SCAN_gap_without_the_coupling_eV": 1.69, "r²SCAN_gap_with_the_coupling_eV": 1.66, "valence_top_at": "Γ", "conduction_bottom_at": "Γ", "valence_split_off_energy_eV": 0.095, "valence_spin_splitting_meV": 0, "conduction_spin_splitting_meV": 0, "conduction_spin_splitting_coefficient_α_eV_Å": "under 0.05"}, "measured": ["Measured on AlIn3P4 (alloy, P63mc): band gap 2.05 eV (nanostructure, 300 K, cathodoluminescence)."], "structure": {"cell": {"a": 5.793}, "sites": [["In", "3c", 0, 0.5, 0.5], ["Al", "1a", 0, 0, 0], ["P", "4e", 0.2385, 0.2385, 0.2385]], "relaxed_in": "r²SCAN", "starting_structure": "a calculated one from the Alexandria database"}, "ground_state": {"method": "r²SCAN", "program": "dft", "energy_above_hull_meV_per_atom": 9, "magnetic_order": "none"}, "notes_on_the_results": {"notes": ["Without the coupling, the valence edge at Γ is a threefold level. With it, the edge there is fourfold, counting spins, and a twofold level lies 95 meV lower, which is the split-off energy.", "Without the coupling, the conduction edge isn't a threefold level that lies clear of the other bands, so it gets no split-off energy.", "Spins at the valence edge: the band's two branches lie within 1 meV of each other. At Γ the level is fourfold, or nearly, so no one Rashba coefficient describes it.", "Spins at the conduction edge: the band's two branches lie within 1 meV of each other. Near Γ they have no splitting that is linear in k, or one with a coefficient under 0.05 eV Å."]}, "run_times": {"this_property": ["r²SCAN+SOC single point with band energies (8 atoms, 54 k-points, with a search for the band edges): 38 s on 16 vCPUs (Intel Xeon)."]}}